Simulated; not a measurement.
{"formula": "Sc2SbO", "space_group": "Pmmn", "property": "plasma frequency and Fermi velocity", "method": {"name": "r²SCAN", "program": "The DFT code and BoltzTraP2 26.3.1", "known_error": "In our tests on 28 metals, its plasma frequencies missed the measured ones by 13% in the median and were mostly too high, most of all in the magnets Fe and FeSn, at 1.7 and 2.6 times the measured."}, "notes": ["BoltzTraP2 interpolated the bands from 616 irreducible k-points. The sums over the Fermi surface are at 300 K, without spin–orbit coupling. The plasma frequency is Drude's, unscreened. All electrons are taken to have one mean free path λ, which isn't calculated. Correlations that make electrons heavier are left out."], "structure": {"origin_choice": 2, "cell": {"a": 4.137, "b": 4.201, "c": 8.295}, "sites": [["Sc", "2a", 0.25, 0.25, 0.1664], ["Sc", "2b", 0.25, 0.75, 0.4939], ["Sb", "2a", 0.25, 0.25, 0.8107], ["O", "2a", 0.25, 0.25, 0.4297]], "relaxed_in": "r²SCAN", "starting_structure": "a calculated one from the Alexandria database"}, "values": {"plasma_frequency_eV": 3.39, "rms_fermi_velocity_1e5_m_per_s": 4.43, "resistivity_times_mean_free_path_1e-16_ohm_m2": 19.8, "lowest_plasma_frequency_eV": 0.89, "highest_plasma_frequency_eV": 4.19, "resistivity_times_mean_free_path_along_best_axis_1e-16_ohm_m2": 12.8, "resistivity_times_mean_free_path_along_worst_axis_1e-16_ohm_m2": 236}, "ground_state": {"method": "r²SCAN", "program": "dft", "energy_above_hull_meV_per_atom": 45, "magnetic_order": "none"}, "notes_on_the_results": {"notes": ["The plasma frequency is 4.19 eV along a, 4.01 along b and 0.89 along c, with a root mean square of 3.39. On their own k-mesh, these sums have 0.40 states per eV and atom at the Fermi level.", "The resistivity times λ is 12.8 × 10⁻¹⁶ Ω m² along a, 14.4 along b and 236 along c, with a harmonic mean of 19.8."]}, "run_times": {"this_property": ["r²SCAN single point with band energies (8 atoms, 294 k-points, bands at 105 k-points): 13 s on 4 vCPUs (AMD EPYC).", "r²SCAN single point with band energies, 4 runs (8 atoms, 294 k-points): from 9 s (bands at 252 k-points) to 11 s (bands at 320 k-points) on 16 vCPUs (AMD EPYC), summing to 39 s.", "BoltzTraP2, band interpolation and Boltzmann transport, 3 runs (8 atoms, 4 bands): from 4 s (105 irreducible k-points) to 4 s (616 irreducible k-points) on 4 vCPUs, summing to 12 s.", "Together these used 12 vCPU-minutes."]}}